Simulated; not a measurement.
{"material": "TaSn₂ on In₂AsP(001)", "family": "metallic compounds on III–V and II–VI semiconductors", "design": {"semiconductor": "In2AsP", "face": "(001)", "contact": "TaSn2"}, "name": "TaSn₂ on In₂AsP(001)", "semiconductor": "In2AsP", "semiconductor_face": "(001)", "contact": "TaSn2", "contact_structure": "relaxed from COD 1527604", "contact_space_group": "Fddd", "spin": "none, so any magnetic order is left out", "terminating_element": null, "segregated_element": null, "method": "Periodic cells of alternating semiconductor and contact, each with two interfaces and its own orientation of the contact, which takes the strain. The learned potential PET-MAD chose each cell's endings and arrangement. Our DFT code then relaxed all but the semiconductor's middle in r²SCAN (with that build's own PAW datasets, at 480 eV). That build's own runs of the bulk crystals set its energies and levels against tables of the crystals' lattices, energies of formation and HSE06 band edges. Those tables and the comparison with measurements were made beforehand, with older builds of our DFT code. A barrier joins r²SCAN's Fermi level to the bulk's HSE06 band edges through the electrostatic potential in that middle, with spin–orbit coupling in the valence edge. It and the interface energy are means of the cell's two interfaces. The interface energy is against the bulk semiconductor and the strained contact, whose strain energy is the learned potential's, at the chemical potentials given, which are in the middle of any range that is left free, and against the pure element for any added atoms. That with no reservoir has each cell at the potentials that favour it least, of those that the two crystals allow with the difference between the two mixed elements held as given. A relaxation has settled once its forces are under 0.12 eV/Å and the next step promises under 0.03 eV, or once they are under 0.35 eV/Å and two steps have gained under 0.03 eV.", "check_against_measurements": {"summary": "This method failed its comparison with measurements on such contacts. Against 47 published barriers of cleanly laid contacts on III–V crystals, nearly all pure metals and two on an antimony-covered face, it was 0.30 eV off (root mean square), and 0.19 eV too low on average. The difference between two contacts on one crystal was 0.22 eV off, which is worse than the 0.17 eV of predicting none, though the difference between two semiconductors under one metal did beat that. These compounds, the ordered alloys and interface energies are unchecked. So these values are this method's, and aren't known to be a real contact's.", "properties": {}}, "notes": ["arsenic's chemical potential is against its layers as r²SCAN relaxed them, which lie much further apart than in grey arsenic", "every interface is clean and at 0 K; the search lets the outer 3 to 4 Å of each crystal mix, which for a reactive metal can take up most or all of the contact, as that may be only 11 Å thick", "the search is short and can miss the lowest arrangement, and the barriers have no image lowering or band bending", "the k-mesh is shifted to leave out the zone's centre, so states at a band's very edge aren't sampled; a negative barrier means that the Fermi level lies in the band, and its size is rough", "VASP supplied the band edges' small steps from the k-mesh to the true extrema, and the spin–orbit shift", "the two mixed elements' chemical potentials differ as the energies of formation of InAs and InP do, or as nearly as the contact allows", "In₂AsP is an ordered crystal, which stands for the alloy with equal parts"], "caution": "Some of these results are doubtful; see the notes after them.", "electron_barrier_eV": 0.05, "hole_barrier_eV": 0.7, "hse06_band_gap_eV": 0.75, "interface_energy_J_per_m2": 0.7, "interface_energy_with_no_reservoir_J_per_m2": 0.79, "values_are": "means over the cells", "cells_without_a_result": 0, "barrier_standard_error_eV": 0.08, "barrier_standard_error_is": "from the 0.14 eV by which such a contact's cells usually scatter", "chemical_potentials_against_the_elements_eV": {"In": -0.37, "As": -0.39, "P": -0.37, "Ta": -0.11, "Sn": -0.06}, "cells": [{"contact_face": "(001)", "contact_strains_percent": [5.9, 2.0], "area_angstrom2": 90.2, "formula": "As22In45P27Sn37Ta18", "electron_barrier_eV": 0.03, "hole_barrier_eV": 0.73, "interface_energy_J_per_m2": 0.69, "rough_electron_barriers_at_the_semiconductors_upper_and_lower_faces_from_the_field_in_its_middle_eV": [-0.03, 0.08], "k_mesh": [4, 2, 1], "largest_force_eV_per_angstrom": 0.053, "relaxation_settled": true, "thickest_mixed_layer_angstrom": 0.0, "contact_atoms": 55, "contact_atoms_over_3.6_angstrom_from_the_semiconductors": 35, "structure_from_the_learned_potential": {"lattice_angstrom": [[4.247, 4.248, 0.0], [-12.742, 8.496, 0.0], [-2.625, -1.604, 42.273]], "species": ["Sn", "Sn", "Sn", "Sn", "Sn", "Sn", "Sn", "Sn", "Sn", "Ta", "Ta", "Ta", "Ta", "Ta", "Sn", "Ta", "Sn", "Sn", "P", "P", "P", "P", "P", "P", "P", "In", "In", "In", "In", "In", "As", "As", "As", "As", "As", "In", "In", "In", "In", "In", "P", "P", "P", "P", "P", "In", "In", "In", "In", "In", "As", "As", "As", "As", "As", "In", "In", "In", "In", "In", "P", "P", "P", "P", "P", "In", "In", "In", "In", "In", "As", "As", "As", "As", "As", "In", "In", "In", "In", "In", "P", "P", "P", "P", "P", "In", "In", "In", "In", "In", "As", "As", "As", "As", "As", "In", "In", "In", "In", "In", "P", "P", "P", "P", "P", "In", "In", "In", "In", "In", "As", "As", "Sn", "Sn", "Sn", "Sn", "Sn", "Sn", "Sn", "Sn", "Sn", "Sn", "Ta", "Ta", "Ta", "Ta", "Ta", "Ta", "Sn", "Sn", "Sn", "Sn", "Sn", "Sn", "Sn", "Sn", "Sn", "Sn", "Sn", "Sn", "Ta", "Ta", "Ta", "Ta", "Ta", "Ta", "Sn", "Sn", "Sn"], "cartesian_positions_angstrom": [[-2.962, 4.433, -18.236], [-5.485, 6.782, -18.195], [2.554, 2.936, -18.17], [-11.152, 8.043, -18.137], [0.162, 5.204, -18.182], [-8.792, 5.816, -18.097], [-0.622, 1.99, -16.977], [-2.212, 7.692, -16.751], [-7.764, 9.034, -16.639], [-4.192, 5.588, -15.875], [-7.093, 6.274, -15.835], [-8.574, 11.921, -15.83], [1.432, 4.084, -15.709], [-1.406, 4.795, -15.667], [-3.539, 2.689, -15.581], [-10.029, 6.878, -15.515], [-10.559, 9.753, -15.338], [-4.998, 8.313, -15.108], [-5.894, 4.797, -14.322], [-0.316, 3.063, -14.191], [-1.037, 0.849, -14.194], [-7.65, 10.735, -13.814], [-2.982, 5.822, -13.698], [-8.34, 6.825, -13.71], [-0.856, 6.082, -13.41], [-4.239, 8.804, -12.297], [-8.27, 8.783, -12.137], [-4.338, 4.218, -12.08], [-8.422, 12.551, -12.095], [-0.099, 4.108, -11.863], [-10.504, 8.606, -10.614], [-2.218, 8.516, -10.539], [2.158, 4.178, -10.517], [-6.244, 8.573, -10.504], [-2.245, 4.134, -10.391], [-6.35, 10.698, -8.983], [-2.138, 6.374, -8.966], [-6.369, 6.402, -8.972], [2.12, 2.11, -8.922], [-2.126, 2.032, -8.901], [-8.495, 6.372, -7.501], [0.0, 6.372, -7.501], [-4.247, 6.372, -7.501], [-8.495, 10.62, -7.501], [-0.0, 2.124, -7.501], [-8.495, 8.496, -6.048], [-4.247, 4.248, -6.048], [-4.247, 8.496, -6.048], [0.0, 0.0, -6.048], [0.0, 4.248, -6.048], [-10.618, 8.496, -4.501], [-6.371, 4.248, -4.501], [-6.371, 8.496, -4.501], [2.124, 4.248, -4.501], [-2.124, 4.248, -4.501], [-6.371, 10.62, -2.952], [-2.124, 6.372, -2.952], [-6.371, 6.372, -2.952], [2.124, 2.124, -2.952], [-2.124, 2.124, -2.952], [-8.495, 6.372, -1.5], [0.0, 6.372, -1.5], [-4.247, 6.372, -1.5], [-8.495, 10.62, -1.5], [-0.0, 2.124, -1.5], [-8.495, 8.496, -0.047], [-4.247, 4.248, -0.047], [-4.247, 8.496, -0.047], [0.0, 0.0, -0.047], [0.0, 4.248, -0.047], [-10.618, 8.496, 1.5], [-6.371, 4.248, 1.5], [-6.371, 8.496, 1.5], [2.124, 4.248, 1.5], [-2.124, 4.248, 1.5], [-6.371, 10.62, 3.048], [-2.124, 6.372, 3.048], [-6.371, 6.372, 3.048], [2.124, 2.124, 3.048], [-2.124, 2.124, 3.048], [-8.495, 6.372, 4.501], [0.0, 6.372, 4.501], [-4.247, 6.372, 4.501], [-8.495, 10.62, 4.501], [-0.0, 2.124, 4.501], [-8.495, 8.496, 5.954], [-4.247, 4.248, 5.954], [-4.247, 8.496, 5.954], [0.0, 0.0, 5.954], [0.0, 4.248, 5.954], [-10.618, 8.496, 7.501], [-6.371, 4.248, 7.501], [-6.371, 8.496, 7.501], [2.124, 4.248, 7.501], [-2.124, 4.248, 7.501], [-6.461, 10.633, 9.072], [-2.068, 6.354, 9.034], [-6.335, 6.38, 8.98], [2.071, 2.103, 9.079], [-2.072, 2.138, 9.054], [-8.467, 6.496, 10.353], [-4.225, 6.328, 10.431], [0.053, 6.299, 10.503], [-0.015, 2.076, 10.629], [-8.601, 10.615, 10.628], [-4.189, 8.572, 11.639], [-4.256, 4.203, 11.916], [0.48, 4.22, 12.053], [-8.523, 8.452, 12.058], [3.742, 4.212, 12.135], [-6.184, 8.964, 13.262], [-2.23, 8.486, 13.396], [-2.025, 3.456, 13.786], [-9.388, 6.953, 14.458], [-3.262, 6.064, 14.435], [-6.196, 6.714, 14.581], [-11.773, 8.856, 14.621], [0.045, 5.751, 14.659], [2.046, 3.154, 14.734], [-1.173, 2.458, 16.487], [-8.296, 9.62, 16.536], [-2.584, 8.236, 16.596], [-1.915, 5.309, 16.871], [3.714, 3.908, 17.007], [-7.676, 6.798, 16.993], [-10.487, 7.519, 17.048], [-4.743, 6.104, 17.053], [0.936, 4.582, 17.089], [-4.012, 3.24, 17.784], [-5.5, 8.914, 17.816], [1.607, 1.793, 17.926], [-6.395, 5.647, 19.393], [-0.767, 4.212, 19.372], [-7.816, 11.251, 19.426], [-8.838, 7.947, 19.416], [-3.122, 6.502, 19.373], [2.55, 5.104, 19.407], [-5.483, 8.913, 20.903], [-4.061, 3.258, 20.858], [1.601, 1.772, 20.971], [-2.633, 8.203, 21.674], [-1.241, 2.52, 21.671], [-8.322, 9.597, 21.731], [-7.596, 6.789, 21.813], [-1.941, 5.357, 21.796], [3.716, 3.92, 21.826], [-10.441, 7.454, 22.564], [-4.752, 6.095, 22.453], [0.881, 4.645, 22.339]]}, "structure_relaxed_in_r2scan": {"lattice_angstrom": [[4.247, 4.248, 0.0], [-12.742, 8.496, 0.0], [-2.645, -1.602, 42.298]], "species": ["Sn", "Sn", "Sn", "Sn", "Sn", "Sn", "Sn", "Sn", "Sn", "Ta", "Ta", "Ta", "Ta", "Ta", "Sn", "Ta", "Sn", "Sn", "P", "P", "P", "P", "P", "P", "P", "In", "In", "In", "In", "In", "As", "As", "As", "As", "As", "In", "In", "In", "In", "In", "P", "P", "P", "P", "P", "In", "In", "In", "In", "In", "As", "As", "As", "As", "As", "In", "In", "In", "In", "In", "P", "P", "P", "P", "P", "In", "In", "In", "In", "In", "As", "As", "As", "As", "As", "In", "In", "In", "In", "In", "P", "P", "P", "P", "P", "In", "In", "In", "In", "In", "As", "As", "As", "As", "As", "In", "In", "In", "In", "In", "P", "P", "P", "P", "P", "In", "In", "In", "In", "In", "As", "As", "Sn", "Sn", "Sn", "Sn", "Sn", "Sn", "Sn", "Sn", "Sn", "Sn", "Ta", "Ta", "Ta", "Ta", "Ta", "Ta", "Sn", "Sn", "Sn", "Sn", "Sn", "Sn", "Sn", "Sn", "Sn", "Sn", "Sn", "Sn", "Ta", "Ta", "Ta", "Ta", "Ta", "Ta", "Sn", "Sn", "Sn"], "cartesian_positions_angstrom": [[-2.951, 4.408, -18.252], [-5.563, 6.775, -18.285], [2.652, 2.966, -18.258], [-11.178, 8.055, -18.215], [0.173, 5.181, -18.208], [-8.734, 5.808, -18.206], [-0.653, 1.988, -16.932], [-2.153, 7.628, -16.668], [-7.802, 9.049, -16.644], [-4.254, 5.578, -15.912], [-7.132, 6.269, -15.921], [-8.566, 11.944, -15.844], [1.42, 4.086, -15.763], [-1.414, 4.808, -15.657], [-3.495, 2.686, -15.538], [-10.019, 6.888, -15.609], [-10.567, 9.777, -15.376], [-5.116, 8.309, -15.136], [-5.983, 4.822, -14.362], [-0.336, 3.071, -14.164], [-1.043, 0.845, -14.181], [-7.622, 10.76, -13.833], [-3.101, 5.863, -13.671], [-8.322, 6.862, -13.779], [-0.945, 6.068, -13.402], [-4.199, 8.789, -12.324], [-8.243, 8.796, -12.181], [-4.328, 4.168, -12.087], [-8.411, 12.57, -12.083], [-0.138, 4.118, -11.839], [-10.472, 8.6, -10.631], [-2.205, 8.516, -10.535], [2.146, 4.182, -10.524], [-6.229, 8.562, -10.531], [-2.267, 4.127, -10.361], [-6.348, 10.683, -8.998], [-2.139, 6.377, -8.963], [-6.367, 6.408, -8.979], [2.12, 2.106, -8.934], [-2.124, 2.011, -8.895], [-8.495, 6.372, -7.501], [0.0, 6.372, -7.501], [-4.247, 6.372, -7.501], [-8.495, 10.62, -7.501], [0.0, 2.124, -7.501], [-8.495, 8.496, -6.048], [-4.247, 4.248, -6.048], [-4.247, 8.496, -6.048], [0.0, 0.0, -6.048], [0.0, 4.248, -6.048], [-10.618, 8.496, -4.501], [-6.371, 4.248, -4.501], [-6.371, 8.496, -4.501], [2.124, 4.248, -4.501], [-2.124, 4.248, -4.501], [-6.371, 10.62, -2.952], [-2.124, 6.372, -2.952], [-6.371, 6.372, -2.952], [2.124, 2.124, -2.952], [-2.124, 2.124, -2.952], [-8.495, 6.372, -1.5], [0.0, 6.372, -1.5], [-4.247, 6.372, -1.5], [-8.495, 10.62, -1.5], [0.0, 2.124, -1.5], [-8.495, 8.496, -0.047], [-4.247, 4.248, -0.047], [-4.247, 8.496, -0.047], [0.0, 0.0, -0.047], [0.0, 4.248, -0.047], [-10.618, 8.496, 1.5], [-6.371, 4.248, 1.5], [-6.371, 8.496, 1.5], [2.124, 4.248, 1.5], [-2.124, 4.248, 1.5], [-6.371, 10.62, 3.048], [-2.124, 6.372, 3.048], [-6.371, 6.372, 3.048], [2.124, 2.124, 3.048], [-2.124, 2.124, 3.048], [-8.495, 6.372, 4.501], [0.0, 6.372, 4.501], [-4.247, 6.372, 4.501], [-8.495, 10.62, 4.501], [0.0, 2.124, 4.501], [-8.495, 8.496, 5.954], [-4.247, 4.248, 5.954], [-4.247, 8.496, 5.954], [0.0, 0.0, 5.954], [0.0, 4.248, 5.954], [-10.618, 8.496, 7.501], [-6.371, 4.248, 7.501], [-6.371, 8.496, 7.501], [2.124, 4.248, 7.501], [-2.124, 4.248, 7.501], [-6.466, 10.627, 9.076], [-2.058, 6.355, 9.049], [-6.32, 6.381, 8.987], [2.081, 2.104, 9.085], [-2.074, 2.142, 9.071], [-8.466, 6.476, 10.339], [-4.217, 6.336, 10.447], [0.06, 6.301, 10.539], [-0.007, 2.088, 10.622], [-8.594, 10.605, 10.621], [-4.173, 8.577, 11.676], [-4.244, 4.213, 11.947], [0.439, 4.205, 12.101], [-8.521, 8.422, 12.043], [3.771, 4.215, 12.133], [-6.209, 9.038, 13.26], [-2.207, 8.54, 13.452], [-2.042, 3.381, 13.832], [-9.356, 6.928, 14.455], [-3.277, 6.039, 14.37], [-6.186, 6.797, 14.586], [-11.757, 8.863, 14.607], [-0.002, 5.771, 14.607], [2.03, 3.135, 14.749], [-1.126, 2.432, 16.402], [-8.302, 9.628, 16.504], [-2.612, 8.228, 16.523], [-1.94, 5.27, 16.836], [3.705, 3.912, 16.986], [-7.637, 6.793, 17.008], [-10.478, 7.529, 17.04], [-4.744, 6.075, 17.097], [0.922, 4.613, 17.074], [-4.029, 3.232, 17.651], [-5.498, 8.92, 17.723], [1.611, 1.803, 17.881], [-6.373, 5.57, 19.4], [-0.786, 4.204, 19.357], [-7.758, 11.22, 19.41], [-8.855, 7.976, 19.396], [-3.15, 6.545, 19.377], [2.474, 5.113, 19.405], [-5.497, 8.918, 20.896], [-4.083, 3.239, 20.907], [1.605, 1.801, 20.921], [-2.647, 8.19, 21.688], [-1.249, 2.527, 21.646], [-8.33, 9.604, 21.7], [-7.604, 6.79, 21.765], [-1.958, 5.354, 21.8], [3.714, 3.93, 21.767], [-10.435, 7.468, 22.59], [-4.775, 6.084, 22.529], [0.881, 4.649, 22.423]]}}, {"contact_face": "(001)", "contact_strains_percent": [6.0, 1.9], "area_angstrom2": 90.2, "formula": "As27In50P24Sn36Ta18", "electron_barrier_eV": 0.14, "hole_barrier_eV": 0.61, "interface_energy_J_per_m2": 0.7, "k_mesh": [4, 2, 1], "largest_force_eV_per_angstrom": 0.085, "relaxation_settled": true, "thickest_mixed_layer_angstrom": 0.0, "contact_atoms": 54, "contact_atoms_over_3.6_angstrom_from_the_semiconductors": 36, "structure_from_the_learned_potential": {"lattice_angstrom": [[4.247, 4.248, 0.0], [-12.742, 8.496, 0.0], [1.935, -3.457, 44.592]], "species": ["Sn", "Sn", "Sn", "Sn", "Sn", "Sn", "Sn", "Sn", "Sn", "Ta", "Ta", "Ta", "Ta", "Ta", "Ta", "Sn", "Sn", "Sn", "P", "P", "P", "As", "P", "As", "In", "In", "In", "In", "In", "As", "As", "As", "As", "As", "In", "In", "In", "In", "In", "P", "P", "P", "P", "P", "In", "In", "In", "In", "In", "As", "As", "As", "As", "As", "In", "In", "In", "In", "In", "P", "P", "P", "P", "P", "In", "In", "In", "In", "In", "As", "As", "As", "As", "As", "In", "In", "In", "In", "In", "P", "P", "P", "P", "P", "In", "In", "In", "In", "In", "As", "As", "As", "As", "As", "In", "In", "In", "In", "In", "P", "P", "P", "P", "P", "In", "In", "In", "In", "In", "As", "As", "As", "As", "As", "In", "In", "In", "In", "In", "Sn", "Sn", "Sn", "Sn", "Sn", "Sn", "Sn", "Sn", "Sn", "Ta", "Ta", "Ta", "Ta", "Ta", "Ta", "Sn", "Sn", "Sn", "Sn", "Sn", "Sn", "Sn", "Sn", "Sn", "Sn", "Sn", "Sn", "Ta", "Ta", "Ta", "Ta", "Ta", "Ta", "Sn", "Sn", "Sn"], "cartesian_positions_angstrom": [[-7.675, 5.33, -17.98], [0.317, 1.445, -17.994], [-9.084, 10.925, -17.978], [-1.034, 7.116, -17.957], [-2.046, 3.86, -17.94], [-6.726, 8.606, -17.931], [-4.362, 6.21, -16.734], [-9.951, 7.629, -16.645], [1.203, 4.765, -16.596], [-8.663, 12.541, -15.659], [-10.766, 10.391, -15.605], [-7.172, 6.914, -15.594], [-1.562, 5.528, -15.585], [-5.054, 9.054, -15.531], [-3.685, 3.387, -15.449], [-2.236, 8.363, -15.212], [-0.876, 2.658, -15.108], [-7.903, 9.747, -14.884], [2.232, 3.768, -14.082], [-11.091, 8.517, -14.035], [-5.293, 7.092, -13.936], [-3.472, 5.509, -13.823], [0.144, 5.821, -13.719], [-9.014, 6.642, -13.681], [-8.504, 8.937, -12.11], [0.01, 0.769, -12.063], [0.065, 3.764, -11.993], [-4.503, 8.719, -12.033], [-4.171, 3.633, -12.045], [-2.174, 8.45, -10.719], [-2.108, 4.163, -10.485], [2.203, 4.244, -10.5], [-10.617, 8.566, -10.508], [-6.501, 8.536, -10.396], [-6.375, 10.705, -8.928], [-2.153, 6.368, -9.002], [-6.366, 6.312, -8.987], [2.146, 2.132, -8.923], [-2.126, 2.078, -8.908], [-8.495, 6.372, -7.501], [0.0, 6.372, -7.501], [-4.247, 6.372, -7.501], [-8.495, 10.62, -7.501], [-0.0, 2.124, -7.501], [-8.495, 8.496, -6.048], [-4.247, 4.248, -6.048], [-4.247, 8.496, -6.048], [0.0, 0.0, -6.048], [0.0, 4.248, -6.048], [-10.618, 8.496, -4.501], [-6.371, 4.248, -4.501], [-6.371, 8.496, -4.501], [2.124, 4.248, -4.501], [-2.124, 4.248, -4.501], [-6.371, 10.62, -2.952], [-2.124, 6.372, -2.952], [-6.371, 6.372, -2.952], [2.124, 2.124, -2.952], [-2.124, 2.124, -2.952], [-8.495, 6.372, -1.5], [0.0, 6.372, -1.5], [-4.247, 6.372, -1.5], [-8.495, 10.62, -1.5], [-0.0, 2.124, -1.5], [-8.495, 8.496, -0.047], [-4.247, 4.248, -0.047], [-4.247, 8.496, -0.047], [0.0, 0.0, -0.047], [0.0, 4.248, -0.047], [-10.618, 8.496, 1.5], [-6.371, 4.248, 1.5], [-6.371, 8.496, 1.5], [2.124, 4.248, 1.5], [-2.124, 4.248, 1.5], [-6.371, 10.62, 3.048], [-2.124, 6.372, 3.048], [-6.371, 6.372, 3.048], [2.124, 2.124, 3.048], [-2.124, 2.124, 3.048], [-8.495, 6.372, 4.501], [0.0, 6.372, 4.501], [-4.247, 6.372, 4.501], [-8.495, 10.62, 4.501], [-0.0, 2.124, 4.501], [-8.495, 8.496, 5.954], [-4.247, 4.248, 5.954], [-4.247, 8.496, 5.954], [0.0, 0.0, 5.954], [0.0, 4.248, 5.954], [-10.618, 8.496, 7.501], [-6.371, 4.248, 7.501], [-6.371, 8.496, 7.501], [2.124, 4.248, 7.501], [-2.124, 4.248, 7.501], [-6.376, 10.625, 9.047], [-2.116, 6.366, 9.043], [-6.409, 6.369, 9.028], [2.119, 2.132, 9.058], [-2.113, 2.123, 9.06], [-4.27, 6.34, 10.438], [-8.507, 6.345, 10.498], [-8.496, 10.665, 10.509], [0.008, 6.339, 10.518], [0.005, 2.137, 10.555], [-8.468, 8.508, 11.891], [-4.308, 4.25, 11.902], [-4.272, 8.422, 11.912], [-12.693, 8.518, 12.019], [0.001, 4.254, 12.03], [-2.166, 8.47, 13.476], [-6.381, 8.46, 13.496], [-2.218, 4.337, 13.5], [-10.514, 8.397, 13.535], [2.16, 4.251, 13.621], [-10.085, 10.543, 15.0], [-7.009, 6.345, 15.002], [-2.31, 2.225, 15.021], [-5.741, 10.49, 15.121], [-2.484, 6.424, 15.15], [-4.733, 7.356, 16.974], [-7.941, 10.654, 17.024], [-0.066, 6.378, 17.081], [-0.743, 3.117, 17.249], [-6.146, 4.56, 17.351], [-11.391, 9.522, 17.354], [-8.766, 7.028, 18.938], [-3.155, 5.536, 19.068], [2.49, 4.149, 19.098], [-0.361, 4.824, 19.498], [-7.386, 11.968, 19.526], [-9.448, 9.857, 19.551], [-2.532, 2.692, 19.57], [-3.811, 8.442, 19.571], [-5.925, 6.348, 19.567], [-6.627, 9.148, 20.278], [0.374, 2.023, 20.428], [-1.051, 7.684, 20.433], [-7.647, 5.843, 21.889], [-1.983, 4.348, 21.912], [-9.051, 11.432, 21.921], [-4.283, 6.813, 21.919], [1.322, 5.356, 21.92], [-9.941, 8.217, 21.887], [-1.02, 7.712, 23.462], [0.407, 2.033, 23.464], [-6.66, 9.131, 23.397], [-3.141, 5.582, 24.226], [2.519, 4.151, 24.235], [-8.804, 7.01, 24.219], [-5.968, 6.293, 24.291], [-0.312, 4.866, 24.304], [-7.397, 11.958, 24.294], [-3.856, 8.427, 24.942], [-2.429, 2.744, 24.9], [-9.492, 9.818, 24.934]]}, "structure_relaxed_in_r2scan": {"lattice_angstrom": [[4.247, 4.248, 0.0], [-12.742, 8.496, 0.0], [1.931, -3.409, 44.728]], "species": ["Sn", "Sn", "Sn", "Sn", "Sn", "Sn", "Sn", "Sn", "Sn", "Ta", "Ta", "Ta", "Ta", "Ta", "Ta", "Sn", "Sn", "Sn", "P", "P", "P", "As", "P", "As", "In", "In", "In", "In", "In", "As", "As", "As", "As", "As", "In", "In", "In", "In", "In", "P", "P", "P", "P", "P", "In", "In", "In", "In", "In", "As", "As", "As", "As", "As", "In", "In", "In", "In", "In", "P", "P", "P", "P", "P", "In", "In", "In", "In", "In", "As", "As", "As", "As", "As", "In", "In", "In", "In", "In", "P", "P", "P", "P", "P", "In", "In", "In", "In", "In", "As", "As", "As", "As", "As", "In", "In", "In", "In", "In", "P", "P", "P", "P", "P", "In", "In", "In", "In", "In", "As", "As", "As", "As", "As", "In", "In", "In", "In", "In", "Sn", "Sn", "Sn", "Sn", "Sn", "Sn", "Sn", "Sn", "Sn", "Ta", "Ta", "Ta", "Ta", "Ta", "Ta", "Sn", "Sn", "Sn", "Sn", "Sn", "Sn", "Sn", "Sn", "Sn", "Sn", "Sn", "Sn", "Ta", "Ta", "Ta", "Ta", "Ta", "Ta", "Sn", "Sn", "Sn"], "cartesian_positions_angstrom": [[-7.63, 5.374, -18.113], [0.341, 1.38, -18.118], [-9.067, 10.93, -18.107], [-1.041, 7.032, -18.09], [-2.012, 3.856, -18.06], [-6.727, 8.606, -18.051], [-4.349, 6.247, -16.752], [-9.86, 7.65, -16.702], [1.173, 4.739, -16.59], [-8.599, 12.501, -15.744], [-10.703, 10.379, -15.693], [-7.145, 6.958, -15.68], [-1.582, 5.505, -15.647], [-5.046, 9.076, -15.67], [-3.68, 3.335, -15.596], [-2.224, 8.376, -15.377], [-0.854, 2.603, -15.145], [-7.835, 9.786, -14.763], [2.333, 3.707, -14.087], [-11.034, 8.528, -14.068], [-5.25, 7.145, -13.979], [-3.501, 5.427, -13.866], [0.077, 5.941, -13.705], [-8.978, 6.618, -13.714], [-8.524, 8.966, -12.064], [-0.001, 0.749, -12.081], [0.116, 3.764, -12.113], [-4.524, 8.67, -12.008], [-4.214, 3.684, -11.962], [-2.213, 8.465, -10.657], [-2.058, 4.172, -10.522], [2.184, 4.253, -10.513], [-10.645, 8.564, -10.506], [-6.523, 8.532, -10.375], [-6.374, 10.7, -8.923], [-2.15, 6.342, -9.0], [-6.369, 6.317, -8.968], [2.146, 2.148, -8.93], [-2.125, 2.098, -8.927], [-8.495, 6.372, -7.501], [0.0, 6.372, -7.501], [-4.247, 6.372, -7.501], [-8.495, 10.62, -7.501], [0.0, 2.124, -7.501], [-8.495, 8.496, -6.048], [-4.247, 4.248, -6.048], [-4.247, 8.496, -6.048], [0.0, 0.0, -6.048], [0.0, 4.248, -6.048], [-10.618, 8.496, -4.501], [-6.371, 4.248, -4.501], [-6.371, 8.496, -4.501], [2.124, 4.248, -4.501], [-2.124, 4.248, -4.501], [-6.371, 10.62, -2.952], [-2.124, 6.372, -2.952], [-6.371, 6.372, -2.952], [2.124, 2.124, -2.952], [-2.124, 2.124, -2.952], [-8.495, 6.372, -1.5], [0.0, 6.372, -1.5], [-4.247, 6.372, -1.5], [-8.495, 10.62, -1.5], [0.0, 2.124, -1.5], [-8.495, 8.496, -0.047], [-4.247, 4.248, -0.047], [-4.247, 8.496, -0.047], [0.0, 0.0, -0.047], [0.0, 4.248, -0.047], [-10.618, 8.496, 1.5], [-6.371, 4.248, 1.5], [-6.371, 8.496, 1.5], [2.124, 4.248, 1.5], [-2.124, 4.248, 1.5], [-6.371, 10.62, 3.048], [-2.124, 6.372, 3.048], [-6.371, 6.372, 3.048], [2.124, 2.124, 3.048], [-2.124, 2.124, 3.048], [-8.495, 6.372, 4.501], [0.0, 6.372, 4.501], [-4.247, 6.372, 4.501], [-8.495, 10.62, 4.501], [0.0, 2.124, 4.501], [-8.495, 8.496, 5.954], [-4.247, 4.248, 5.954], [-4.247, 8.496, 5.954], [0.0, 0.0, 5.954], [0.0, 4.248, 5.954], [-10.618, 8.496, 7.501], [-6.371, 4.248, 7.501], [-6.371, 8.496, 7.501], [2.124, 4.248, 7.501], [-2.124, 4.248, 7.501], [-6.382, 10.62, 9.051], [-2.123, 6.363, 9.044], [-6.416, 6.368, 9.029], [2.118, 2.13, 9.057], [-2.118, 2.121, 9.059], [-4.282, 6.324, 10.428], [-8.514, 6.33, 10.496], [-8.505, 10.656, 10.507], [0.002, 6.328, 10.507], [0.002, 2.127, 10.543], [-8.5, 8.496, 11.894], [-4.322, 4.23, 11.899], [-4.284, 8.398, 11.914], [-12.697, 8.513, 12.016], [-0.017, 4.238, 12.021], [-2.179, 8.387, 13.47], [-6.403, 8.465, 13.473], [-2.233, 4.338, 13.489], [-10.538, 8.379, 13.558], [2.147, 4.238, 13.608], [-10.053, 10.54, 14.991], [-6.974, 6.304, 14.92], [-2.36, 2.219, 14.999], [-5.7, 10.453, 15.139], [-2.56, 6.369, 15.232], [-4.809, 7.462, 16.98], [-7.904, 10.601, 17.051], [-0.081, 6.446, 17.101], [-0.802, 3.112, 17.239], [-6.202, 4.68, 17.284], [-11.376, 9.583, 17.38], [-8.722, 7.073, 18.895], [-3.13, 5.596, 18.935], [2.521, 4.189, 19.044], [-0.368, 4.857, 19.512], [-7.336, 11.995, 19.533], [-9.434, 9.873, 19.544], [-2.532, 2.728, 19.548], [-3.769, 8.515, 19.593], [-5.875, 6.402, 19.586], [-6.589, 9.198, 20.235], [0.369, 2.066, 20.465], [-1.013, 7.743, 20.467], [-7.622, 5.884, 21.936], [-1.966, 4.428, 21.922], [-9.01, 11.45, 21.954], [-4.273, 6.799, 21.936], [1.328, 5.371, 21.933], [-9.952, 8.24, 21.942], [-0.991, 7.737, 23.46], [0.417, 2.048, 23.441], [-6.665, 9.156, 23.466], [-3.122, 5.61, 24.266], [2.524, 4.181, 24.268], [-8.789, 7.037, 24.258], [-5.945, 6.321, 24.319], [-0.3, 4.892, 24.34], [-7.388, 11.985, 24.334], [-3.831, 8.456, 24.959], [-2.419, 2.767, 24.994], [-9.503, 9.841, 25.044]]}}, {"contact_face": "(010)", "contact_strains_percent": [5.9, -6.4], "area_angstrom2": 54.1, "formula": "As14In27P15Sn20Ta10", "electron_barrier_eV": -0.02, "hole_barrier_eV": 0.77, "interface_energy_J_per_m2": 0.7, "k_mesh": [6, 4, 1], "largest_force_eV_per_angstrom": 0.078, "relaxation_settled": true, "thickest_mixed_layer_angstrom": 0.0, "contact_atoms": 30, "contact_atoms_over_3.6_angstrom_from_the_semiconductors": 16, "structure_from_the_learned_potential": {"lattice_angstrom": [[4.247, 4.248, 0.0], [-8.495, 4.248, 0.0], [4.275, 0.479, 40.259]], "species": ["Sn", "Sn", "Ta", "Ta", "Sn", "Sn", "Sn", "Sn", "Ta", "Ta", "Sn", "P", "P", "P", "In", "In", "In", "As", "As", "As", "In", "In", "In", "P", "P", "P", "In", "In", "In", "As", "As", "As", "In", "In", "In", "P", "P", "P", "In", "In", "In", "As", "As", "As", "In", "In", "In", "P", "P", "P", "In", "In", "In", "As", "As", "As", "In", "In", "In", "P", "P", "P", "In", "In", "In", "As", "As", "Sn", "Ta", "Ta", "Sn", "Sn", "Sn", "Sn", "Sn", "Ta", "Ta", "Sn", "Sn", "Sn", "Sn", "Ta", "Ta", "Sn", "Sn", "Sn"], "cartesian_positions_angstrom": [[0.776, 1.212, -17.796], [-1.228, 3.317, -17.76], [-4.958, 7.046, -17.7], [0.273, 5.986, -17.691], [-2.35, 6.511, -17.037], [1.861, 4.284, -15.985], [-3.397, 3.598, -15.525], [-5.723, 5.419, -15.391], [-3.935, 8.141, -15.197], [-0.695, 5.01, -15.141], [-0.687, 2.19, -14.259], [-2.293, 6.645, -14.09], [-3.379, 1.968, -13.442], [-4.305, 6.385, -13.312], [-0.021, 4.102, -12.084], [-0.037, 0.242, -12.048], [-4.242, 3.973, -12.004], [-6.393, 4.257, -10.524], [2.096, 4.241, -10.51], [-2.103, 4.284, -10.49], [-2.132, 6.394, -8.933], [-6.355, 6.376, -8.944], [-2.131, 2.14, -8.951], [-4.247, 2.124, -7.501], [-4.247, 6.372, -7.501], [-0.0, 2.124, -7.501], [-4.247, 4.248, -6.048], [0.0, 0.0, -6.048], [-0.0, 4.248, -6.048], [-6.371, 4.248, -4.501], [2.124, 4.248, -4.501], [-2.124, 4.248, -4.501], [-2.124, 6.372, -2.952], [-6.371, 6.372, -2.952], [-2.124, 2.124, -2.952], [-4.247, 2.124, -1.5], [-4.247, 6.372, -1.5], [-0.0, 2.124, -1.5], [-4.247, 4.248, -0.047], [0.0, 0.0, -0.047], [-0.0, 4.248, -0.047], [-6.371, 4.248, 1.5], [2.124, 4.248, 1.5], [-2.124, 4.248, 1.5], [-2.124, 6.372, 3.048], [-6.371, 6.372, 3.048], [-2.124, 2.124, 3.048], [-4.247, 2.124, 4.501], [-4.247, 6.372, 4.501], [-0.0, 2.124, 4.501], [-4.247, 4.248, 5.954], [0.0, 0.0, 5.954], [-0.0, 4.248, 5.954], [-6.371, 4.248, 7.501], [2.124, 4.248, 7.501], [-2.124, 4.248, 7.501], [-2.132, 6.368, 9.035], [-6.317, 6.383, 9.05], [-2.195, 2.119, 9.045], [-0.015, 2.108, 10.383], [-4.188, 6.328, 10.562], [-4.315, 2.168, 10.569], [-0.086, 4.2, 11.863], [-8.223, 4.302, 11.893], [-4.322, 4.235, 12.16], [2.199, 3.781, 13.218], [-1.938, 3.292, 13.699], [-6.564, 5.29, 14.133], [-0.896, 1.152, 15.022], [-3.904, 4.337, 15.066], [-1.351, 6.114, 15.117], [0.58, 3.819, 15.426], [-4.385, 7.035, 15.804], [-2.375, 2.735, 16.974], [-5.524, 3.791, 17.56], [-2.849, 5.378, 17.578], [2.454, 4.367, 17.577], [0.893, 1.613, 17.622], [-0.209, 4.856, 18.378], [-4.449, 6.983, 19.314], [-3.403, 3.817, 20.047], [-1.827, 6.493, 20.053], [1.429, 3.246, 20.067], [-1.238, 1.666, 20.068], [-6.564, 4.871, 20.81], [-0.216, 4.864, 21.735]]}, "structure_relaxed_in_r2scan": {"lattice_angstrom": [[4.247, 4.248, 0.0], [-8.495, 4.248, 0.0], [4.019, 0.423, 40.3]], "species": ["Sn", "Sn", "Ta", "Ta", "Sn", "Sn", "Sn", "Sn", "Ta", "Ta", "Sn", "P", "P", "P", "In", "In", "In", "As", "As", "As", "In", "In", "In", "P", "P", "P", "In", "In", "In", "As", "As", "As", "In", "In", "In", "P", "P", "P", "In", "In", "In", "As", "As", "As", "In", "In", "In", "P", "P", "P", "In", "In", "In", "As", "As", "As", "In", "In", "In", "P", "P", "P", "In", "In", "In", "As", "As", "Sn", "Ta", "Ta", "Sn", "Sn", "Sn", "Sn", "Sn", "Ta", "Ta", "Sn", "Sn", "Sn", "Sn", "Ta", "Ta", "Sn", "Sn", "Sn"], "cartesian_positions_angstrom": [[0.971, 1.224, -17.877], [-1.029, 3.365, -17.782], [-4.768, 7.074, -17.687], [0.524, 5.929, -17.645], [-2.136, 6.524, -17.017], [2.101, 4.371, -15.791], [-3.105, 3.483, -15.468], [-5.511, 5.38, -15.472], [-3.72, 8.129, -15.185], [-0.534, 4.995, -15.094], [-0.074, 2.263, -14.412], [-2.16, 6.593, -13.946], [-3.327, 1.937, -13.379], [-4.253, 6.328, -13.349], [-0.158, 4.11, -12.07], [-0.103, 0.206, -12.131], [-4.439, 3.899, -12.053], [-6.506, 4.269, -10.485], [2.039, 4.234, -10.55], [-2.255, 4.269, -10.507], [-2.138, 6.378, -8.946], [-6.356, 6.388, -8.952], [-2.131, 2.13, -8.974], [-4.247, 2.124, -7.501], [-4.247, 6.372, -7.501], [0.0, 2.124, -7.501], [-4.247, 4.248, -6.048], [0.0, 0.0, -6.048], [0.0, 4.248, -6.048], [-6.371, 4.248, -4.501], [2.124, 4.248, -4.501], [-2.124, 4.248, -4.501], [-2.124, 6.372, -2.952], [-6.371, 6.372, -2.952], [-2.124, 2.124, -2.952], [-4.247, 2.124, -1.5], [-4.247, 6.372, -1.5], [0.0, 2.124, -1.5], [-4.247, 4.248, -0.047], [0.0, 0.0, -0.047], [0.0, 4.248, -0.047], [-6.371, 4.248, 1.5], [2.124, 4.248, 1.5], [-2.124, 4.248, 1.5], [-2.124, 6.372, 3.048], [-6.371, 6.372, 3.048], [-2.124, 2.124, 3.048], [-4.247, 2.124, 4.501], [-4.247, 6.372, 4.501], [0.0, 2.124, 4.501], [-4.247, 4.248, 5.954], [0.0, 0.0, 5.954], [0.0, 4.248, 5.954], [-6.371, 4.248, 7.501], [2.124, 4.248, 7.501], [-2.124, 4.248, 7.501], [-2.135, 6.378, 9.046], [-6.306, 6.384, 9.051], [-2.19, 2.118, 9.051], [-0.003, 2.146, 10.384], [-4.198, 6.374, 10.575], [-4.308, 2.266, 10.562], [-0.142, 4.279, 11.797], [-8.197, 4.345, 11.898], [-4.218, 4.331, 12.231], [2.126, 4.094, 13.159], [-1.765, 3.372, 13.79], [-6.597, 4.731, 14.308], [-0.865, 1.054, 14.993], [-3.886, 4.172, 15.132], [-1.241, 5.916, 15.26], [0.841, 3.393, 15.402], [-4.37, 6.871, 15.705], [-2.33, 2.618, 17.01], [-5.508, 3.692, 17.669], [-2.891, 5.28, 17.613], [2.49, 4.233, 17.564], [0.84, 1.47, 17.812], [-0.23, 4.728, 18.316], [-4.47, 6.894, 19.389], [-3.412, 3.702, 20.097], [-1.814, 6.371, 20.105], [1.364, 3.191, 20.101], [-1.305, 1.605, 20.09], [-6.603, 4.793, 20.808], [-0.234, 4.791, 21.876]]}}], "notes_on_the_results": {"notes": ["in cell 1 the two interfaces together are rich in the semiconductor's anions, as the search could choose among a face's endings and add atoms; a real contact with fewer to draw on could have another barrier", "at electron barriers under 0.10 eV the Fermi level is inside r²SCAN's own conduction band, whose electrons may hold the barrier up", "the search could add or remove atoms at the chemical potentials given, as if from a reservoir, and the interface energy includes what that gained; had the two crystals been their only source, with pure elements left over or the alloy's proportions shifted, the same cells would give 0.79 J/m², or less if those elements reacted in turn", "along (001) this ordered alloy is a stack of pure planes, and the search tried only three of each face's four endings, so which parent compound's layer meets the contact, and a surplus of up to a plane, may come from that limit or from only a slight preference"]}, "run_times": ["structure search with the learned potential PET-MAD, 3 runs (86 to 155 atoms): 630 to 1,049 s each on 16 vCPUs (AMD EPYC, Intel Xeon).", "r²SCAN relaxation of a contact's cell in our DFT code, 2 runs (149 to 155 atoms): 120 to 136 s each on 32 vCPUs (AMD EPYC).", "r²SCAN single point of a contact's cell in our DFT code, 2 runs (149 to 155 atoms): 83 to 134 s each on 32 vCPUs (AMD EPYC).", "r²SCAN single point of the bulk semiconductor in our DFT code (4 atoms): 8 s on 16 vCPUs (Intel Xeon).", "r²SCAN single points of the bulk references in our DFT code, 6 runs (1 to 12 atoms): 6 to 188 s each on 8 vCPUs (AMD EPYC, Intel Xeon).", "r²SCAN single points of the bulk references in our DFT code (1 atoms): 3 s on 16 vCPUs (AMD EPYC).", "r²SCAN relaxation of a contact's cell in our DFT code (86 atoms): 242 s on 16 vCPUs (Intel Xeon).", "r²SCAN single point of a contact's cell in our DFT code (86 atoms): 97 s on 16 vCPUs (AMD EPYC)."]}